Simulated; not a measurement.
{"film": "amorphous In–Ga–Zn oxide (In:Ga:Zn = 1:1:4)", "defect": "an oxygen vacancy", "series": "Oxygen vacancies in amorphous In–Ga–Zn oxide (In:Ga:Zn = 1:1:4), from site to site", "method": "Plane-wave PAW DFT in our DFT code, at the one k-point (¼, ¼, ¼) and at the film's own fixed lattice. r²SCAN found the structures, with the middle of a smooth cutoff at 330 eV in the searches and then at 540 eV. HSE06, DD-PBE0 and HISS are single points at those structures, at 510 eV. DD-PBE0 has 1/ε∞ = 0.272 of exact exchange, by the film's calculated ε∞, and HISS is a double range-separated hybrid. An even number of electrons was relaxed without spin, and then tested for a lower magnetic state in r²SCAN, but in the hybrids only at saddles with a narrow gap. \"HSE06, relaxed\" is no single point, but has each structure converged again in HSE06. At each charge DFT relaxed starting structures about the site, and for a full shell that stayed there a learned potential proposed more. The lowest form at the site was taken, which needn't be the lowest in the cell. Where hops were searched, it then settled, step by step, into any lower minimum that it reaches with its electrons kept, either over less than 0.2 eV or, if that minimum is no hop away, by a way no higher than its lowest hop. Values are for the settled form unless they say otherwise. A vacancy lies at that O site of the perfect film which is left over when all O are matched to those by the least movement, so it can move while trapped electrons stay on some of the same metals. An ionised one often settles at another site, and its main level then includes that move. Annealing, which wasn't done, would let an ionised one find lower sites and the glass close up further about it, and so raise its levels. A formation energy has the Fermi level at the conduction edge, counts O from ½O₂ and H from ½H₂ at rest, and has Kumagai and Oba's correction for a charge's images. A level (q/q′) is the Fermi level at which those charges tie. Levels are counted from the same method's conduction edge in the perfect cell, with its atoms at rest, so a negative one is in the gap and a positive one in the band. That edge is at Γ, from a 2×2×2 mesh. Electrons that spread over more than a quarter of the atoms are the band's, and give no value. Atoms' shares and charges, lengths and harmonic wavenumbers are r²SCAN's. A free energy adds the ideal gas and three modes for each atom that comes or goes, and no other change in the film's vibrations or edges. To see whether the glass itself had relaxed, each full shell's form was undone, with any missing O put back in the best of up to 25 holes. A form one hop away wasn't, and may include such a gain. It's the end of one of the lowest few hops, and others may end lower. In, Ga and Zn count as bonded to O within 2.65, 2.35 and 2.5 Å, and to H within 2.45, 2.2 and 2.25. A bond to O is broken or made if it passes that by 0.15 Å on both sides. Coordinates are in Å from the O, the vacant site, the H or the middle of two H.", "film's_making": "The film is modelled by 6 cubic, periodic and stoichiometric cells of 156 atoms, with no surface and no hydrogen of their own. A learned potential cooled each from a melt, at 10 K/ps from 1,900 to 700 K, at no pressure. 2 more of this film's cells were dropped for beginning to crystallise. r²SCAN relaxed the cells to zero pressure, though a cube keeps a shear stress of about 1 GPa, and aged them: it put a vacancy (neutral, and +2) or a proton at each O, or a hydride beside each metal atom, relaxed, undid that and relaxed again, and kept any form that was over 0.04 eV lower with no O–O or metal–metal bond. A wider search can still find lower ones. A sputtered or ALD film isn't made so, and its structure may differ.", "known_errors": "At 34 sites r²SCAN's search was repeated with twice the effort and another seed. Of their 60 forms, 49 kept their energy within 0.05 eV. Seven came out lower, by up to 0.4 eV (about 30% of r²SCAN's gap), and four higher, by up to 0.75. Forms in five compositions were relaxed again in cells eight times as large, in r²SCAN at the lower cutoff and with no new search. Some bare vacancies then gave their electrons to the band, and fell by 0.4 to 1.5 eV (30% of r²SCAN's gap or more), so the small cell can hold forms that a film wouldn't. They were all three neutral ones whose filled level lay within 0.3 eV of the conduction edge, three of 13 from there to 0.7, and seven of nine at +1 within 0.6, but none of 13 deeper forms. With electrons kept at the defect, 39 levels moved by 0.05 eV (root mean square; 4% of that gap), and 81 formation energies by 0.06, but 20 others, in which more than five atoms move over 0.5 Å, by 0.18 (15%). At the same structures, 16 r²SCAN levels differed in VASP by 0.04 eV, and 40 formation energies by 0.07 (root mean squares; 3 and 5% of the gap). From each method's conduction edge, 29 levels lay on average 0.57 eV higher in r²SCAN than in the RPA with G₀W₀'s edge, and 0.40 higher in HSE06 (19 and 14% of G₀W₀'s gap). DD-PBE0's and HISS's differed from the RPA's by 2 and 5% of it (root mean squares), though their gaps are 17% wider. Where the ionised vacancy barely stays at its site, how far it settles depends on the search. ", "lab_check": "We found no measured thermodynamic level or formation energy of this defect in an amorphous film, so those and their trends with composition are unchecked. In crystalline ZnO, each method makes the vacancy deep, with no stable +1 charge, as is observed. Its filled level's depth there was 32% (1.0 eV) less than its absorption peak's energy in HSE06, which misses our bar of 0.8 eV, and 9 to 11% less in DD-PBE0 and HISS. With no bar set, 53 neutral vacancies' filled levels in amorphous InGaZnO₄ were compared with the mean optical depths of states in two sorts of transistor, which were put down to vacancies only by comparison with DFT. On average HSE06's were 17 and 31% too shallow, DD-PBE0's 36 and 13% too deep, and HISS's within 15%. HSE06's gap of amorphous InGaZnO₄ is 21% under measured ones, and DD-PBE0's and HISS's are 8 to 9% over.", "cell": {"atoms": "In12 Ga12 Zn48 O84", "side_Å": 12.52, "film's_density_g/cm³": 5.7}, "site": "cell 4, site 125 (InZn3), an O that was chosen at random, apart from its cell's others", "that_O_in_the_perfect_film": {"its_metals_(and_how_many_O_each_has)": "Zn at 1.88 Å (4 O), Zn at 1.94 Å (4 O), Zn at 2.07 Å (4 O), In at 2.13 Å (5 O)", "Bader_charge_e": -1.29, "electron's_potential_energy_over_the_mean_at_O_eV": 0.18, "atoms_within_3.5_Å_xyz": "O 0.00 0.00 0.00; Zn -0.14 -1.88 0.04; Zn 0.12 0.56 -1.86; Zn -1.88 0.81 0.24; In 0.67 0.76 1.87; O -1.54 1.67 -1.51; O -1.30 1.50 2.03; O 1.83 2.10 0.82; O -1.60 -2.09 -1.34; O 1.86 -2.34 0.33; O 0.73 -1.10 2.76; O 0.10 -0.64 -3.35; O 1.15 2.15 -2.45; O -0.74 -3.11 1.34"}, "cell's_gap_eV": {"r²SCAN": 1.25, "HSE06": 2.41, "DD-PBE0": 3.32, "HISS": 3.31, "HSE06, relaxed": 2.46}, "calculated_static_permittivity_in_the_correction": 12.2, "charges": [{"charge": "+2", "starting_structures": "28, of which 2 went to another place or bonding", "film's_change": {"furthest_move": "O by 1.17 Å", "move_over_0.5_Å": "2 O", "bonds_broken": "2 Zn–O", "bonds_made": "2 Zn–O"}, "atoms_within_3.5_Å_xyz": "Zn 0.34 0.63 -1.78; O 1.50 1.26 0.08; Zn -0.14 -2.05 0.01; In 0.64 0.83 1.89; O -1.39 1.50 -1.40; Zn -2.26 1.12 0.28; O -1.31 1.52 1.93; O -1.60 -2.01 -1.19; O 1.76 -2.24 0.28; O 0.63 -0.96 2.83; O 0.26 -0.78 -3.06", "formation_energy_eV": {"r²SCAN": 3.79, "HSE06": 4.14, "DD-PBE0": 4.98, "HISS": 5.29, "HSE06, relaxed": 4.16}, "of_which_the_images'_correction_in_r²SCAN_eV": 0.47, "a_lower_form_one_hop_away": {"hop": "the vacancy moves", "barrier_in_r²SCAN_eV": 0.3, "formation_energy_eV": {"r²SCAN": 2.61, "HSE06": 2.87, "DD-PBE0": 3.68, "HISS": 3.92, "HSE06, relaxed": 2.9}}}, {"charge": "+1", "starting_structures": "3", "trapped_electrons": {"of_the_highest_filled_level": "Zn with 3 O has 20% (and gains 0.34 e), Zn with 3 O has 12% (and gains 0.18 e), In with 4 O has 8% (and gains 0.19 e)", "closest_of_those_metals": "Zn–Zn at 2.89 Å, against 3.10 in the perfect film"}, "film's_change": {"furthest_move": "Zn by 0.43 Å"}, "trapped_electrons'_Kohn–Sham_level_eV": {"r²SCAN": -0.53, "HSE06": -1.12, "DD-PBE0": -1.94, "HISS": -1.65, "HSE06, relaxed": -1.08}, "formation_energy_eV": {"r²SCAN": 3.83, "HSE06": 3.92, "DD-PBE0": 4.37, "HISS": 4.72, "HSE06, relaxed": 3.94}, "of_which_the_images'_correction_in_r²SCAN_eV": 0.13}, {"charge": "0", "starting_structures": "33", "trapped_electrons": {"of_the_highest_filled_level": "Zn with 3 O has 17% (and gains 0.56 e), Zn with 3 O has 12% (and gains 0.30 e), In with 4 O has 9% (and gains 0.32 e)", "closest_of_those_metals": "Zn–Zn at 2.57 Å, against 3.10 in the perfect film"}, "film's_change": {"furthest_move": "Zn by 0.42 Å"}, "atoms_within_3.5_Å_xyz": "Zn -0.15 -1.49 0.01; Zn 0.16 0.45 -1.65; In 0.61 0.63 1.70; Zn -2.19 1.10 0.32; O -1.48 1.59 -1.42; O 1.80 2.04 0.77; O -1.29 1.53 2.00; O -1.59 -2.01 -1.34; O 1.85 -2.27 0.36; O 0.72 -1.12 2.79; O -0.79 -2.92 1.19; O 0.11 -0.61 -3.30; O 1.13 2.08 -2.40", "trapped_electrons'_Kohn–Sham_level_eV": {"r²SCAN": -0.51, "HSE06": -1.13, "DD-PBE0": -1.95, "HISS": -1.62, "HSE06, relaxed": -1.15}, "formation_energy_eV": {"r²SCAN": 3.61, "HSE06": 3.45, "DD-PBE0": 3.51, "HISS": 3.96, "HSE06, relaxed": 3.44}, "a_lower_form_one_hop_away": {"hop": "the vacancy moves", "barrier_in_r²SCAN_eV": 2.51, "formation_energy_eV": {"r²SCAN": 3.47, "HSE06": 3.36, "DD-PBE0": 3.41, "HISS": 3.81, "HSE06, relaxed": 3.35}}}], "level_(+2/0)_from_the_conduction_edge_eV": {"r²SCAN": -0.09, "HSE06": -0.35, "DD-PBE0": -0.73, "HISS": -0.66, "HSE06, relaxed": -0.36}, "that_level_with_the_lower_forms_one_hop_away_eV": {"r²SCAN": 0.43, "HSE06": 0.25, "DD-PBE0": -0.13, "HISS": -0.05, "HSE06, relaxed": 0.23}, "stable_charge_at_the_conduction_edge,_before_any_hop": {"r²SCAN": "0", "HSE06": "0", "DD-PBE0": "0", "HISS": "0", "HSE06, relaxed": "0"}, "those_methods_agree_on_it": true, "levels_with_every_charge_at_the_chosen_site_eV": {"(+2/+1)": {"r²SCAN": 0.04, "HSE06": -0.22, "DD-PBE0": -0.61, "HISS": -0.57, "HSE06, relaxed": -0.22}, "(+1/0)": {"r²SCAN": -0.21, "HSE06": -0.47, "DD-PBE0": -0.85, "HISS": -0.76, "HSE06, relaxed": -0.5}}, "correlation_energy_U_there,_the_second_electron's_level_less_the_first's_eV": {"r²SCAN": -0.25, "HSE06": -0.25, "DD-PBE0": -0.24, "HISS": -0.2, "HSE06, relaxed": -0.28}, "notes": ["At charge +1, in r²SCAN, the highest filled level lies over the conduction edge or within 0.6 eV of it, so in a larger cell the band may take its electrons.", "In r²SCAN, HSE06 and relaxed HSE06, the other charge is the stable one after that hop."], "note_on_the_runs": "A run of rough relaxations has up to four, with the time of all and the steps of the longest.", "run_times": ["rough r²SCAN relaxations of a search, in our DFT code, 21 runs (155 to 156 atoms): 39 to 317 s each on 8 vCPUs (AMD EPYC).", "relaxations with a learned potential, and not DFT, 2 runs (155 atoms): 5 s each on one shared H100.", "r²SCAN relaxation and single point, in our DFT code, 3 runs (155 atoms): 165 to 279 s each on 8 vCPUs (AMD EPYC).", "single points in HSE06, DD-PBE0, HISS, with the search for lower states, in our DFT code, 4 runs (155 to 156 atoms): 35 to 104 s each on one H200.", "HSE06 relaxation and single point, in our DFT code, 4 runs (155 to 156 atoms): 22 to 52 s each on one H200.", "the molecule O₂ in each method, in our DFT code (2 atoms): 50 s on one H200.", "r²SCAN force constants by finite differences, in our DFT code (156 atoms): 238 s on 8 vCPUs (AMD EPYC).", "rough r²SCAN relaxations of a search, in our DFT code (156 atoms): 9 s on one H200.", "r²SCAN relaxation and single point, in our DFT code (156 atoms): 16 s on one H200.", "single points in r²SCAN, HSE06, DD-PBE0, HISS, with the search for lower states, in our DFT code (156 atoms): 97 s on one H200.", "single points in HSE06, with the search for lower states, in our DFT code (156 atoms): 31 s on one H200."]}